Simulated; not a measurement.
{"formula": "Ba2GaAl7", "space_group": "P-4m2", "property": "Bader charges", "method": {"name": "r²SCAN, with Bader's analysis of the density", "program": "our DFT code", "known_error": "In our tests on over 100 crystals, our DFT code's and VASP's mean charges of an element differed by 0.01 e in the median, and by about 0.3 e at most, in perchlorates, where our DFT code's match a calculation with all the electrons."}, "notes": ["Sites are numbered by element in the order of the structure's list, and are given only where an element's atoms differ by 0.05 e or more.", "A Bader charge is not an oxidation state: in a salt it's usually smaller, and in an alloy it also counts how the atoms share the space.", "Our own script averages the atoms' charges, and gives any maximum of the density on a bond between two like atoms of a non-metal or metalloid to those atoms.", "Electrons between the atoms, as in an electride, count as an atom's unless the density has a maximum there."], "values": {"mean_charges_e": {"Ba": 1.16, "Ga": -0.98, "Al": -0.19}, "charges_of_unlike_sites_e": {"Al1": -0.17, "Al2": -0.17, "Al3": -0.16, "Al4": -0.41, "Al5": 0.0}, "mean_basin_volumes_Å3": {"Ba": 26.7, "Ga": 26.3, "Al": 22.2}}, "structure": {"cell": {"a": 4.574, "c": 11.247}, "sites": [["Ba", "2g", 0, 0.5, 0.2479], ["Ga", "1a", 0, 0, 0], ["Al", "1b", 0.5, 0.5, 0], ["Al", "1c", 0.5, 0.5, 0.5], ["Al", "1d", 0, 0, 0.5], ["Al", "2g", 0, 0.5, 0.6319], ["Al", "2g", 0, 0.5, 0.872]], "relaxed_in": "r²SCAN", "starting_structure": "a calculated one from the Alexandria database"}, "ground_state": {"method": "r²SCAN", "program": "our DFT code", "energy_above_hull_meV_per_atom": 16, "magnetic_order": "none"}, "run_times": {"this_property": ["Our DFT code, r²SCAN single point with Bader charges (10 atoms, 384 k-points): 26 s on 4 vCPUs (AMD EPYC)."]}}